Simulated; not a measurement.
{"formula": "Nb4NiGa", "space_group": "P4/mcc", "property": "orbital make-up of the electronic states", "method": {"name": "r²SCAN, with Löwdin's projections of the states", "program": "our DFT code", "known_error": "In our tests on 61 crystals, our DFT code and VASP agreed within 0.05 eV on a centre and 1 point on a share nine times in ten, but another choice of orbitals often changes a share by 10 to 60% of itself, and typically moves a centre by 0.1 eV, or by 0.3 for an early metal's d and 0.7 for a metal's p."}, "notes": ["Our DFT code projects the states on free atoms' orbitals, made orthogonal by Löwdin's method, and our own script averages over energy, so counts and shares are approximate.", "A shell's centre is the mean energy of the middle 80% of its filled states, over all its element's atoms, and its marks are the means around their 10% and 90% points. Its count includes its share of the bonds, so a formally empty shell has one too.", "Energies are from the Fermi level, and states are counted down to −12 eV, or −17 for Nb 4d, Ga 4s and Ga 4p. A shell may have gaps between its marks, so its centre is a mean and needn't be a level. Weight in a distant band can pull a mark far out, and the centre too.", "Densities of states are of both spins, and are converged to about 5%, except beside narrow peaks and in dips. Those at the Fermi level are averaged over about 0.1 eV, so beside a steep edge they take in its tail.", "The rest of the states lies in shells that aren't named, such as most elements' outer s, or in no orbital, as between the atoms. Most metals' empty p shells aren't projected on, so their neighbours' counts and shares take in part of that weight."], "structure": {"cell": {"a": 6.268, "c": 4.995}, "sites": [["Nb", "8m", 0.1454, 0.3349, 0], ["Ni", "2a", 0, 0, 0.25], ["Ga", "2c", 0.5, 0.5, 0.25]], "relaxed_in": "r²SCAN", "starting_structure": "a calculated one from the Alexandria database"}, "values": {"filled_shells": {"Nb 4d": {"electrons_per_atom": 4.2, "centre_eV": -1.99, "lower_mark_eV": -4.2, "upper_mark_eV": -0.5}, "Ni 3d": {"electrons_per_atom": 8.7, "centre_eV": -2.82, "lower_mark_eV": -3.9, "upper_mark_eV": -1.3}, "Ga 4s": {"electrons_per_atom": 1.0, "centre_eV": -7.17, "lower_mark_eV": -9.2, "upper_mark_eV": -2.6}, "Ga 4p": {"electrons_per_atom": 2.4, "centre_eV": -2.94, "lower_mark_eV": -6.7, "upper_mark_eV": -0.8}}, "states_at_the_fermi_level_per_eV_per_atom": 0.76, "mean_states_per_eV_per_atom_in_ranges_from_the_fermi_level": {"−1.5 to 0 eV": 1.03, "−0.3 to 0 eV": 0.65, "0 to 0.3 eV": 0.89, "0 to 1.5 eV": 0.77}, "shares_at_the_fermi_level_percent": {"Nb 4d": 79, "Ni 3d": 10, "Ga 4p": 2, "the rest": 9}, "states_at_the_fermi_level_per_eV_per_atom_of_its_element": {"Nb 4d": 0.9, "Ni 3d": 0.45, "Ga 4s": 0.014, "Ga 4p": 0.11}}, "ground_state": {"method": "r²SCAN", "program": "our DFT code", "energy_above_hull_meV_per_atom": 28, "magnetic_order": "none"}, "notes_on_the_results": {"notes": ["Within 1.5 eV of the Fermi level the density of states, per eV and atom and averaged over about 0.1 eV, is highest (1.64) at −1.10 eV. It stays above half of that from −1.33 to −0.38 eV. Within 1.5 eV of the Fermi level it is lowest (0.50) at +1.15 eV."]}, "run_times": {"this_property": ["Our DFT code, r²SCAN single point with density of states (12 atoms, 252 k-points, 1,573-point k-mesh for the density of states): 20 s on 16 vCPUs (AMD EPYC)."]}}